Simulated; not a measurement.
{"formula": "NaSrAs", "space_group": "P-62m", "property": "Raman spectrum", "method": {"name": "harmonic modes at Γ, from force constants by displacements in r²SCAN+rVV10, and Born charges and Raman tensors by perturbation theory in r²SCAN, with Placzek's formula for a powder's areas at 532 nm and 300 K, off resonance", "program": "The DFT code, with our own scripts for the modes, their symmetries and their areas", "known_error": "In our tests on 40 insulators, half of 110 measured Raman lines were met within 1.4%, and nine in ten within 7%; the line of largest area was the one that is measured strongest in 8 of 10 crystals (whose spectra we took from memory), and no efficiency was set against a measured one."}, "notes": ["Strongest means of largest area. Widths aren't calculated, and a narrow line may stand taller.", "Only a few kinds of bond are examined in naming a mode's motion, so it may also stretch others.", "Polar modes are given at their transverse frequencies, with only the Raman area that is scattered within about 15 cm⁻¹ of those. Their longitudinal and oblique waves scatter at other frequencies, and are left out of the lines, the total and the shares.", "The remaining notes are on the crystal's structure and ground state.", "The gap in r²SCAN+rVV10 is typically 20 to 30% too narrow, by our tests."], "caution": "Some of these results are doubtful; see the notes after them.", "structure": {"cell": {"a": 7.79, "c": 4.57}, "sites": [["Na", "3f", 0.2416, 0, 0], ["Sr", "3g", 0.5842, 0, 0.5], ["As", "1b", 0, 0, 0.5], ["As", "2c", "1/3", "2/3", 0]], "relaxed_in": "r²SCAN+rVV10", "starting_structure": "a measured one from the Crystallography Open Database"}, "values": {"lines_allowed_by_symmetry": 10, "strongest_line_cm-1": 90, "strongest_line_percent_of_area": 39, "strongest_line_efficiency_1e-9_per_cm_per_sr": 680, "total_efficiency_1e-9_per_cm_per_sr": 1700, "lines": [{"frequency_cm-1": 90, "symmetry": "A1′", "area_percent_of_strongest": 100, "kinetic_energy_and_motion": "Sr 96%"}, {"frequency_cm-1": 92, "symmetry": "E″", "area_percent_of_strongest": 8, "kinetic_energy_and_motion": "Sr 100%"}, {"frequency_cm-1": 103, "symmetry": "E′", "area_percent_of_strongest": 18, "kinetic_energy_and_motion": "Sr 66%, As 24%"}, {"frequency_cm-1": 117, "symmetry": "E′", "area_percent_of_strongest": 14, "kinetic_energy_and_motion": "Sr 65%, As 33%"}, {"frequency_cm-1": 129, "symmetry": "E′", "area_percent_of_strongest": 2, "kinetic_energy_and_motion": "As 91%"}, {"frequency_cm-1": 139, "symmetry": "E′", "area_percent_of_strongest": 59, "kinetic_energy_and_motion": "As 92%"}, {"frequency_cm-1": 177, "symmetry": "E′", "area_percent_of_strongest": 34, "kinetic_energy_and_motion": "Na 79%; stretches Na–As"}, {"frequency_cm-1": 180, "symmetry": "E″", "area_percent_of_strongest": 3, "kinetic_energy_and_motion": "Na 100%; stretches Na–As"}, {"frequency_cm-1": 189, "symmetry": "E′", "area_percent_of_strongest": 12, "kinetic_energy_and_motion": "Na 93%; stretches Na–As"}, {"frequency_cm-1": 220, "symmetry": "A1′", "area_percent_of_strongest": 4, "kinetic_energy_and_motion": "Na 96%; stretches Na–As"}], "optical_modes_by_where_symmetry_allows_them": {"Raman": "2A1′ + 2E″", "infrared": "3A2″", "Raman and infrared": "6E′", "neither Raman nor infrared": "A1″ + 2A2′"}, "mean_electronic_permittivity": 7.28}, "ground_state": {"method": "r²SCAN+rVV10", "program": "dft", "energy_above_hull_meV_per_atom": 0, "magnetic_order": "none"}, "notes_on_the_results": {"notes": ["In the vibration at 90 cm⁻¹, with the largest move of an atom taken as 0.1 Å, the first-order changes of length include −0.03 to +0.03 Å for Na–As (2.96 to 3.02 Å long) and −0.02 to +0.10 Å for Sr–As (3.24 to 3.27 Å long, and changing most at 3.24).", "For the three strongest lines, the sites with at least 15% of the kinetic energy are: Sr (96%) in the A1′ line at 90 cm⁻¹; As2 (91%) in the E′ line at 139 cm⁻¹; Na (79%) in the E′ line at 177 cm⁻¹. An element's sites are numbered in the structure's order.", "With a least direct gap of only 1.47 eV in r²SCAN+rVV10, the Raman strengths are rough, and in our test a gap of 1.2 eV gave ZnO the wrong strongest line. They grow fast as a gap narrows, so any error in the gap shows in them, and a laser of 2.33 eV that is near the real gap, or above it, gives other strengths, by resonance.", "A separate calculation of its harmonic spectrum, by frozen waves, found no imaginary mode at its own wavevectors."]}, "run_times": {"this_property": ["r²SCAN+rVV10 finite-difference Γ-point phonons with their ground state (9 atoms, 112 k-points): 56 s on 16 vCPUs (AMD EPYC).", "r²SCAN DFPT permittivity and Born charges with their ground state (9 atoms, 112 k-points, 360-point k-mesh for the density and further k-points of its own for the field's response): 48 s on 16 vCPUs (AMD EPYC).", "r²SCAN DFPT Raman tensors and χ⁽²⁾ with their ground state (9 atoms, 45 k-points, 588-point k-mesh for the density and further k-points of its own for the field's response): 3.5 min on 16 vCPUs (AMD EPYC).", "Together these used 84 vCPU-minutes."]}}